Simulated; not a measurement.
{"formula": "Li2PbTa2O7", "space_group": "I4/mmm", "property": "effective masses", "method": {"name": "r²SCAN without spin–orbit coupling or phonons, as the bare bands' conductivity masses, averaged over each edge's carriers at 300 K", "program": "The DFT code and BoltzTraP2 26.3.1", "known_error": "In our tests against HSE06 with spin–orbit coupling, r²SCAN's mean masses were 8% off for the electrons of 12 semiconductors and 13% off for the holes of nine, which were mostly too light."}, "notes": ["A carrier's mass is the harmonic mean over directions.", "The distance to the next band is the least at one k-point, among the states within 0.1 eV of the edge.", "Spin–orbit coupling on its heavy atoms can change the masses markedly.", "Values are capped at 50 mₑ. A heavier mass is only rough, and the interpolation's noise can make it far too light.", "Coordinates of k are in the reciprocal axes of the conventional cell.", "The remaining notes are on the crystal's structure and ground state.", "The gap in r²SCAN is typically 20 to 30% too narrow, by our tests."], "structure": {"cell": {"a": 3.962, "c": 18.166}, "sites": [["Li", "4d", 0, 0.5, 0.25], ["Pb", "2a", 0, 0, 0], ["Ta", "4e", 0, 0, 0.3831], ["O", "2b", 0, 0, 0.5], ["O", "4e", 0, 0, 0.2804], ["O", "8g", 0, 0.5, 0.1079]], "relaxed_in": "r²SCAN", "starting_structure": "a calculated one, made by putting other elements into a structure from the Materials Project or the Crystallography Open Database and relaxing it with the learned potential PET-OMat"}, "values": {"electron_mass_mₑ": 0.49, "electron_masses_by_direction_mₑ": {"in the ab plane": 0.32, "along c": "over 50"}, "electron_density_of_states_mass_mₑ": 1.9, "effective_density_of_conduction_states_at_300_K_per_cm3": 6.4e+19, "conduction_bottom_at": "Γ", "distance_to_the_next_conduction_band_eV": 0.01, "hole_mass_mₑ": 1.1, "hole_masses_by_direction_mₑ": {"in the ab plane": 0.74, "along c": "over 50"}, "hole_density_of_states_mass_mₑ": 3.5, "effective_density_of_valence_states_at_300_K_per_cm3": 1.6e+20, "valence_top_at": "zone-boundary point k = (0.5, 0, 0.5)", "distance_to_the_next_valence_band_eV": 0.36}, "ground_state": {"method": "r²SCAN", "program": "dft", "energy_above_hull_meV_per_atom": 25, "magnetic_order": "none"}, "notes_on_the_results": {"notes": ["Electrons, whose edge lies at Γ: 0.32 mₑ in the ab plane and 7900 along c, with a harmonic mean of 0.49. Their density-of-states mass, with all bands and valleys, is 1.86 mₑ. At the edge's own wavevector, the next band lies 0.01 eV higher. Among the states within 0.1 eV of the edge, that vertical distance is no smaller.", "Holes, whose edge lies at the zone-boundary point k = (0.5, 0, 0.5): 0.74 mₑ in the ab plane and 1600 along c, with a harmonic mean of 1.10. Their density-of-states mass, with all bands and valleys, is 3.47 mₑ. At the edge's own wavevector, the next band lies 0.45 eV lower. Among the states within 0.1 eV of the edge, that vertical distance falls to about 0.36 eV."]}, "run_times": {"this_property": ["r²SCAN single point with band energies, 3 runs (12 atoms, 64 k-points): from 5 s (bands at 1 k-point) to 12 s (bands at 132 k-points) on 4 vCPUs, summing to 29 s.", "r²SCAN single point with band energies, 4 runs (12 atoms, 64 k-points): from 5 s (bands at 245 k-points) to 7 s (bands at 320 k-points) on 16 vCPUs (AMD EPYC), summing to 25 s.", "BoltzTraP2, band interpolation and Boltzmann transport (12 atoms, 6 bands, 602 irreducible k-points): 35 s on 4 vCPUs (Intel Xeon).", "Together these used 11 vCPU-minutes."]}}